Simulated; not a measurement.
{"series": "A free film of antipolar orthorhombic (Pbca) Hf0.5Zr0.5O2 with (001) faces, 6 layers of cations thick, at its crystal's own lattice, bare, doped with 1 × (a dopant's neutral group) in the cell", "what_changes": "the dopant", "about": "These values are gathered from the members' own records, and the series may have further members that aren't given here. A pair of members is compared in the methods that have both. The methods disagree on it if two put it in opposite orders, each by more than any stated margin, and it's otherwise too close to tell if one is within that margin. Signs are counted likewise. A percentage is null where the mean size is within the margin. Agreement between methods doesn't show that they're right.", "quantities": [{"quantity": "the segregation energy from the middle to the top layer, in eV for each atom of the first-named dopant", "methods_and_checks": ["Single points, in VASP unless another code is named, on r²SCAN+rVV10 structures that the learned potential PET-MAD searched, at 0 K with static nuclei. One-shot HSE06 is HSE06's energy and levels on r²SCAN+rVV10's orbitals, without self-consistency. Each member is in the lowest form that was found to keep its phase and its dopants' depth, and their sites in those needn't be alike. r²SCAN+rVV10's segregation energies, against 4 estimated from annealed surfaces (Y in ZrO2 and Al2O3, Ca in MgO and Mg in Al2O3): 143% off on average (our mark is 50%), and 3 are too large in size; 4 of 4 have the right sign. This missed our marks. Their trends across dopants, and the solution energies, are unchecked. A search with twice the effort, from another seed, found a lower form, by over 0.05 eV a cell, in 3 of 35 of the dopants' depths that keep their phase. The largest gain was 1.05 eV a cell, or 70% of their mean solution energy."], "members": [{"member": "2 N for O and 1 O vacancy", "note": "Its record lists doubts. With the dopants in the second layer, the O vacancy has ended at or partly at the top face, so the values there include its own segregation. With the dopants in the middle, the bonds of a face's layer change by 0.45 Å, though the film passes our mark, so the values that count from it include that rearrangement. Both faces are grooved, as each outer plane has only half of its cations, in ridges. The layers here are equal groups of cations in order of height, so the top one is the ridge and half of the plane under it, and the second has the rest of that plane and half of the next. The middle has that one's other half, so a dopant there can lie as near a face as one in the second layer. Depths count from halfway up the ridge.", "r²SCAN+rVV10": -1.03, "r²SCAN": -1.005, "PBEsol": -0.982, "LDA": -1.022, "one-shot HSE06": -1.004}, {"member": "1 Sr for Hf and 1 O vacancy", "note": "Its record lists doubts. With the dopants in the second layer, the O vacancy has ended at or partly at the top face, so the values there include its own segregation. Both faces are grooved, as each outer plane has only half of its cations, in ridges. The layers here are equal groups of cations in order of height, so the top one is the ridge and half of the plane under it, and the second has the rest of that plane and half of the next. The middle has that one's other half, so a dopant there can lie as near a face as one in the second layer. Depths count from halfway up the ridge.", "r²SCAN+rVV10": -2.14, "r²SCAN": -2.042, "PBEsol": -1.828, "LDA": -1.838, "one-shot HSE06": -1.965}, {"member": "1 La for Hf and 1 interstitial H", "note": "Its record lists doubts. With the dopants in the second layer, the H has ended at the top face, so the values there include its own segregation. Both faces are grooved, as each outer plane has only half of its cations, in ridges. The layers here are equal groups of cations in order of height, so the top one is the ridge and half of the plane under it, and the second has the rest of that plane and half of the next. The middle has that one's other half, so a dopant there can lie as near a face as one in the second layer. Depths count from halfway up the ridge.", "r²SCAN+rVV10": -2.544, "r²SCAN": -2.572, "PBEsol": -2.225, "LDA": -2.079, "one-shot HSE06": -2.475}, {"member": "2 Gd for Hf and 1 O vacancy", "note": "Its record lists doubts. With the dopants in the middle, a lower form only narrowly fails our mark for keeping the phase, so no value here counts from there. With the dopants in the second layer, a film of the same atoms with flat faces lies 0.32 eV a cell lower in r²SCAN+rVV10, so the values there hold only while the faces stay grooved. With the dopants in the second layer, the O vacancy has ended at or partly at the top face, so the values there include its own segregation. Both faces are grooved, as each outer plane has only half of its cations, in ridges. The layers here are equal groups of cations in order of height, so the top one is the ridge and half of the plane under it, and the second has the rest of that plane and half of the next. The middle has that one's other half, so a dopant there can lie as near a face as one in the second layer. Depths count from halfway up the ridge."}, {"member": "2 La for Hf and 1 O vacancy", "note": "Its record lists doubts. With the dopants in the top layer, a film of the same atoms with flat faces lies 0.54 eV a cell lower in r²SCAN+rVV10, so the values there hold only while the faces stay grooved. With the dopants in the second layer, a film of the same atoms with flat faces lies 0.6 eV a cell lower in r²SCAN+rVV10, so the values there hold only while the faces stay grooved. Both faces are grooved, as each outer plane has only half of its cations, in ridges. The layers here are equal groups of cations in order of height, so the top one is the ridge and half of the plane under it, and the second has the rest of that plane and half of the next. The middle has that one's other half, so a dopant there can lie as near a face as one in the second layer. Depths count from halfway up the ridge.", "r²SCAN+rVV10": -1.116, "r²SCAN": -1.042, "PBEsol": -0.949, "LDA": -1.023, "one-shot HSE06": -0.964}, {"member": "2 Y for Hf and 1 O vacancy", "note": "Its record lists doubts. With the dopants in the second layer, the O vacancy has ended at or partly at the top face, so the values there include its own segregation. With the dopants in the middle, the bonds of a face's layer change by 0.35 Å, though the film passes our mark, so the values that count from it include that rearrangement. Both faces are grooved, as each outer plane has only half of its cations, in ridges. The layers here are equal groups of cations in order of height, so the top one is the ridge and half of the plane under it, and the second has the rest of that plane and half of the next. The middle has that one's other half, so a dopant there can lie as near a face as one in the second layer. Depths count from halfway up the ridge.", "r²SCAN+rVV10": -0.58, "r²SCAN": -0.515, "PBEsol": -0.488, "LDA": -0.521, "one-shot HSE06": -0.469}, {"member": "1 Ge for Hf", "note": "Its record lists doubts. Both faces are grooved, as each outer plane has only half of its cations, in ridges. The layers here are equal groups of cations in order of height, so the top one is the ridge and half of the plane under it, and the second has the rest of that plane and half of the next. The middle has that one's other half, so a dopant there can lie as near a face as one in the second layer. Depths count from halfway up the ridge.", "r²SCAN+rVV10": -2.069, "r²SCAN": -1.966, "PBEsol": -1.777, "LDA": -1.95, "one-shot HSE06": -1.943}, {"member": "1 Si for Hf", "note": "Its record lists doubts. Both faces are grooved, as each outer plane has only half of its cations, in ridges. The layers here are equal groups of cations in order of height, so the top one is the ridge and half of the plane under it, and the second has the rest of that plane and half of the next. The middle has that one's other half, so a dopant there can lie as near a face as one in the second layer. Depths count from halfway up the ridge.", "r²SCAN+rVV10": -2.523, "r²SCAN": -2.327, "PBEsol": -2.263, "LDA": -2.577, "one-shot HSE06": -2.211}, {"member": "1 Ti for Hf", "note": "Its record lists doubts. Both faces are grooved, as each outer plane has only half of its cations, in ridges. The layers here are equal groups of cations in order of height, so the top one is the ridge and half of the plane under it, and the second has the rest of that plane and half of the next. The middle has that one's other half, so a dopant there can lie as near a face as one in the second layer. Depths count from halfway up the ridge.", "r²SCAN+rVV10": -1.116, "r²SCAN": -1.034, "PBEsol": -0.942, "LDA": -1.073, "one-shot HSE06": -1.036}], "agreement": {"margin": 0.03, "all methods": {"on_each_member's_sign": {"agree": 8, "disagree": 0}, "on_each_pair's_order": {"agree": 23, "disagree": 4, "too_close_to_tell": 1}}, "r²SCAN against r²SCAN+rVV10": {"on_each_member's_sign": {"agree": 8, "disagree": 0}, "on_each_pair's_order": {"agree": 25, "disagree": 0, "too_close_to_tell": 3}, "mean_difference": 0.0769, "mean_absolute_difference_as_percent_of_the_mean_size": 5.1, "mean_absolute_difference_in_changes_between_members_as_percent_of_their_mean_size": 8.2}, "PBEsol against r²SCAN+rVV10": {"on_each_member's_sign": {"agree": 8, "disagree": 0}, "on_each_pair's_order": {"agree": 24, "disagree": 2, "too_close_to_tell": 2}, "mean_difference": 0.208, "mean_absolute_difference_as_percent_of_the_mean_size": 12.7, "mean_absolute_difference_in_changes_between_members_as_percent_of_their_mean_size": 13.7}, "LDA against r²SCAN+rVV10": {"on_each_member's_sign": {"agree": 8, "disagree": 0}, "on_each_pair's_order": {"agree": 24, "disagree": 1, "too_close_to_tell": 3}, "mean_difference": 0.129, "mean_absolute_difference_as_percent_of_the_mean_size": 8.7, "mean_absolute_difference_in_changes_between_members_as_percent_of_their_mean_size": 21.3}, "one-shot HSE06 against r²SCAN+rVV10": {"on_each_member's_sign": {"agree": 8, "disagree": 0}, "on_each_pair's_order": {"agree": 24, "disagree": 1, "too_close_to_tell": 3}, "mean_difference": 0.131, "mean_absolute_difference_as_percent_of_the_mean_size": 8.0, "mean_absolute_difference_in_changes_between_members_as_percent_of_their_mean_size": 10.9}}}, {"quantity": "the segregation energy from the middle to the second layer, in eV for each atom of the first-named dopant", "methods_and_checks": ["Single points, in VASP unless another code is named, on r²SCAN+rVV10 structures that the learned potential PET-MAD searched, at 0 K with static nuclei. One-shot HSE06 is HSE06's energy and levels on r²SCAN+rVV10's orbitals, without self-consistency. Each member is in the lowest form that was found to keep its phase and its dopants' depth, and their sites in those needn't be alike. r²SCAN+rVV10's segregation energies, against 4 estimated from annealed surfaces (Y in ZrO2 and Al2O3, Ca in MgO and Mg in Al2O3): 143% off on average (our mark is 50%), and 3 are too large in size; 4 of 4 have the right sign. This missed our marks. Their trends across dopants, and the solution energies, are unchecked. A search with twice the effort, from another seed, found a lower form, by over 0.05 eV a cell, in 3 of 35 of the dopants' depths that keep their phase. The largest gain was 1.05 eV a cell, or 70% of their mean solution energy."], "members": [{"member": "2 N for O and 1 O vacancy", "note": "Its record lists doubts. With the dopants in the second layer, the O vacancy has ended at or partly at the top face, so the values there include its own segregation. With the dopants in the middle, the bonds of a face's layer change by 0.45 Å, though the film passes our mark, so the values that count from it include that rearrangement. Both faces are grooved, as each outer plane has only half of its cations, in ridges. The layers here are equal groups of cations in order of height, so the top one is the ridge and half of the plane under it, and the second has the rest of that plane and half of the next. The middle has that one's other half, so a dopant there can lie as near a face as one in the second layer. Depths count from halfway up the ridge.", "r²SCAN+rVV10": -0.533, "r²SCAN": -0.549, "PBEsol": -0.547, "LDA": -0.536, "one-shot HSE06": -0.589}, {"member": "1 Sr for Hf and 1 O vacancy", "note": "Its record lists doubts. With the dopants in the second layer, the O vacancy has ended at or partly at the top face, so the values there include its own segregation. Both faces are grooved, as each outer plane has only half of its cations, in ridges. The layers here are equal groups of cations in order of height, so the top one is the ridge and half of the plane under it, and the second has the rest of that plane and half of the next. The middle has that one's other half, so a dopant there can lie as near a face as one in the second layer. Depths count from halfway up the ridge.", "r²SCAN+rVV10": -0.699, "r²SCAN": -0.672, "PBEsol": -0.579, "LDA": -0.543, "one-shot HSE06": -0.657}, {"member": "1 La for Hf and 1 interstitial H", "note": "Its record lists doubts. With the dopants in the second layer, the H has ended at the top face, so the values there include its own segregation. Both faces are grooved, as each outer plane has only half of its cations, in ridges. The layers here are equal groups of cations in order of height, so the top one is the ridge and half of the plane under it, and the second has the rest of that plane and half of the next. The middle has that one's other half, so a dopant there can lie as near a face as one in the second layer. Depths count from halfway up the ridge.", "r²SCAN+rVV10": -0.926, "r²SCAN": -0.936, "PBEsol": -0.657, "LDA": -0.498, "one-shot HSE06": -0.907}, {"member": "2 Gd for Hf and 1 O vacancy", "note": "Its record lists doubts. With the dopants in the middle, a lower form only narrowly fails our mark for keeping the phase, so no value here counts from there. With the dopants in the second layer, a film of the same atoms with flat faces lies 0.32 eV a cell lower in r²SCAN+rVV10, so the values there hold only while the faces stay grooved. With the dopants in the second layer, the O vacancy has ended at or partly at the top face, so the values there include its own segregation. Both faces are grooved, as each outer plane has only half of its cations, in ridges. The layers here are equal groups of cations in order of height, so the top one is the ridge and half of the plane under it, and the second has the rest of that plane and half of the next. The middle has that one's other half, so a dopant there can lie as near a face as one in the second layer. Depths count from halfway up the ridge."}, {"member": "2 La for Hf and 1 O vacancy", "note": "Its record lists doubts. With the dopants in the top layer, a film of the same atoms with flat faces lies 0.54 eV a cell lower in r²SCAN+rVV10, so the values there hold only while the faces stay grooved. With the dopants in the second layer, a film of the same atoms with flat faces lies 0.6 eV a cell lower in r²SCAN+rVV10, so the values there hold only while the faces stay grooved. Both faces are grooved, as each outer plane has only half of its cations, in ridges. The layers here are equal groups of cations in order of height, so the top one is the ridge and half of the plane under it, and the second has the rest of that plane and half of the next. The middle has that one's other half, so a dopant there can lie as near a face as one in the second layer. Depths count from halfway up the ridge.", "r²SCAN+rVV10": -0.353, "r²SCAN": -0.375, "PBEsol": -0.208, "LDA": -0.076, "one-shot HSE06": -0.346}, {"member": "2 Y for Hf and 1 O vacancy", "note": "Its record lists doubts. With the dopants in the second layer, the O vacancy has ended at or partly at the top face, so the values there include its own segregation. With the dopants in the middle, the bonds of a face's layer change by 0.35 Å, though the film passes our mark, so the values that count from it include that rearrangement. Both faces are grooved, as each outer plane has only half of its cations, in ridges. The layers here are equal groups of cations in order of height, so the top one is the ridge and half of the plane under it, and the second has the rest of that plane and half of the next. The middle has that one's other half, so a dopant there can lie as near a face as one in the second layer. Depths count from halfway up the ridge.", "r²SCAN+rVV10": -0.324, "r²SCAN": -0.328, "PBEsol": -0.306, "LDA": -0.266, "one-shot HSE06": -0.358}, {"member": "1 Ge for Hf", "note": "Its record lists doubts. Both faces are grooved, as each outer plane has only half of its cations, in ridges. The layers here are equal groups of cations in order of height, so the top one is the ridge and half of the plane under it, and the second has the rest of that plane and half of the next. The middle has that one's other half, so a dopant there can lie as near a face as one in the second layer. Depths count from halfway up the ridge.", "r²SCAN+rVV10": -1.124, "r²SCAN": -1.017, "PBEsol": -0.97, "LDA": -1.166, "one-shot HSE06": -1.059}, {"member": "1 Si for Hf", "note": "Its record lists doubts. Both faces are grooved, as each outer plane has only half of its cations, in ridges. The layers here are equal groups of cations in order of height, so the top one is the ridge and half of the plane under it, and the second has the rest of that plane and half of the next. The middle has that one's other half, so a dopant there can lie as near a face as one in the second layer. Depths count from halfway up the ridge.", "r²SCAN+rVV10": -1.545, "r²SCAN": -1.364, "PBEsol": -1.502, "LDA": -1.778, "one-shot HSE06": -1.342}, {"member": "1 Ti for Hf", "note": "Its record lists doubts. Both faces are grooved, as each outer plane has only half of its cations, in ridges. The layers here are equal groups of cations in order of height, so the top one is the ridge and half of the plane under it, and the second has the rest of that plane and half of the next. The middle has that one's other half, so a dopant there can lie as near a face as one in the second layer. Depths count from halfway up the ridge.", "r²SCAN+rVV10": -0.324, "r²SCAN": -0.28, "PBEsol": -0.223, "LDA": -0.285, "one-shot HSE06": -0.393}], "agreement": {"margin": 0.03, "all methods": {"on_each_member's_sign": {"agree": 8, "disagree": 0}, "on_each_pair's_order": {"agree": 22, "disagree": 5, "too_close_to_tell": 1}}, "r²SCAN against r²SCAN+rVV10": {"on_each_member's_sign": {"agree": 8, "disagree": 0}, "on_each_pair's_order": {"agree": 25, "disagree": 0, "too_close_to_tell": 3}, "mean_difference": 0.0384, "mean_absolute_difference_as_percent_of_the_mean_size": 7.1, "mean_absolute_difference_in_changes_between_members_as_percent_of_their_mean_size": 15.4}, "PBEsol against r²SCAN+rVV10": {"on_each_member's_sign": {"agree": 8, "disagree": 0}, "on_each_pair's_order": {"agree": 25, "disagree": 0, "too_close_to_tell": 3}, "mean_difference": 0.105, "mean_absolute_difference_as_percent_of_the_mean_size": 14.8, "mean_absolute_difference_in_changes_between_members_as_percent_of_their_mean_size": 20.7}, "LDA against r²SCAN+rVV10": {"on_each_member's_sign": {"agree": 8, "disagree": 0}, "on_each_pair's_order": {"agree": 22, "disagree": 2, "too_close_to_tell": 4}, "mean_difference": 0.085, "mean_absolute_difference_as_percent_of_the_mean_size": 21.2, "mean_absolute_difference_in_changes_between_members_as_percent_of_their_mean_size": 46.5}, "one-shot HSE06 against r²SCAN+rVV10": {"on_each_member's_sign": {"agree": 8, "disagree": 0}, "on_each_pair's_order": {"agree": 25, "disagree": 0, "too_close_to_tell": 3}, "mean_difference": 0.0221, "mean_absolute_difference_as_percent_of_the_mean_size": 8.5, "mean_absolute_difference_in_changes_between_members_as_percent_of_their_mean_size": 19.0}}}, {"quantity": "the segregation energy from the second to the top layer, in eV for each atom of the first-named dopant", "methods_and_checks": ["Single points, in VASP unless another code is named, on r²SCAN+rVV10 structures that the learned potential PET-MAD searched, at 0 K with static nuclei. One-shot HSE06 is HSE06's energy and levels on r²SCAN+rVV10's orbitals, without self-consistency. Each member is in the lowest form that was found to keep its phase and its dopants' depth, and their sites in those needn't be alike. r²SCAN+rVV10's segregation energies, against 4 estimated from annealed surfaces (Y in ZrO2 and Al2O3, Ca in MgO and Mg in Al2O3): 143% off on average (our mark is 50%), and 3 are too large in size; 4 of 4 have the right sign. This missed our marks. Their trends across dopants, and the solution energies, are unchecked. A search with twice the effort, from another seed, found a lower form, by over 0.05 eV a cell, in 3 of 35 of the dopants' depths that keep their phase. The largest gain was 1.05 eV a cell, or 70% of their mean solution energy."], "members": [{"member": "2 N for O and 1 O vacancy", "note": "Its record lists doubts. With the dopants in the second layer, the O vacancy has ended at or partly at the top face, so the values there include its own segregation. With the dopants in the middle, the bonds of a face's layer change by 0.45 Å, though the film passes our mark, so the values that count from it include that rearrangement. Both faces are grooved, as each outer plane has only half of its cations, in ridges. The layers here are equal groups of cations in order of height, so the top one is the ridge and half of the plane under it, and the second has the rest of that plane and half of the next. The middle has that one's other half, so a dopant there can lie as near a face as one in the second layer. Depths count from halfway up the ridge.", "r²SCAN+rVV10": -0.497, "r²SCAN": -0.456, "PBEsol": -0.435, "LDA": -0.486, "one-shot HSE06": -0.416}, {"member": "1 Sr for Hf and 1 O vacancy", "note": "Its record lists doubts. With the dopants in the second layer, the O vacancy has ended at or partly at the top face, so the values there include its own segregation. Both faces are grooved, as each outer plane has only half of its cations, in ridges. The layers here are equal groups of cations in order of height, so the top one is the ridge and half of the plane under it, and the second has the rest of that plane and half of the next. The middle has that one's other half, so a dopant there can lie as near a face as one in the second layer. Depths count from halfway up the ridge.", "r²SCAN+rVV10": -1.442, "r²SCAN": -1.37, "PBEsol": -1.249, "LDA": -1.296, "one-shot HSE06": -1.308}, {"member": "1 La for Hf and 1 interstitial H", "note": "Its record lists doubts. With the dopants in the second layer, the H has ended at the top face, so the values there include its own segregation. Both faces are grooved, as each outer plane has only half of its cations, in ridges. The layers here are equal groups of cations in order of height, so the top one is the ridge and half of the plane under it, and the second has the rest of that plane and half of the next. The middle has that one's other half, so a dopant there can lie as near a face as one in the second layer. Depths count from halfway up the ridge.", "r²SCAN+rVV10": -1.617, "r²SCAN": -1.636, "PBEsol": -1.568, "LDA": -1.581, "one-shot HSE06": -1.568}, {"member": "2 Gd for Hf and 1 O vacancy", "note": "Its record lists doubts. With the dopants in the middle, a lower form only narrowly fails our mark for keeping the phase, so no value here counts from there. With the dopants in the second layer, a film of the same atoms with flat faces lies 0.32 eV a cell lower in r²SCAN+rVV10, so the values there hold only while the faces stay grooved. With the dopants in the second layer, the O vacancy has ended at or partly at the top face, so the values there include its own segregation. Both faces are grooved, as each outer plane has only half of its cations, in ridges. The layers here are equal groups of cations in order of height, so the top one is the ridge and half of the plane under it, and the second has the rest of that plane and half of the next. The middle has that one's other half, so a dopant there can lie as near a face as one in the second layer. Depths count from halfway up the ridge.", "r²SCAN+rVV10": -0.312, "r²SCAN": -0.245, "PBEsol": -0.229, "LDA": -0.29, "one-shot HSE06": -0.17}, {"member": "2 La for Hf and 1 O vacancy", "note": "Its record lists doubts. With the dopants in the top layer, a film of the same atoms with flat faces lies 0.54 eV a cell lower in r²SCAN+rVV10, so the values there hold only while the faces stay grooved. With the dopants in the second layer, a film of the same atoms with flat faces lies 0.6 eV a cell lower in r²SCAN+rVV10, so the values there hold only while the faces stay grooved. Both faces are grooved, as each outer plane has only half of its cations, in ridges. The layers here are equal groups of cations in order of height, so the top one is the ridge and half of the plane under it, and the second has the rest of that plane and half of the next. The middle has that one's other half, so a dopant there can lie as near a face as one in the second layer. Depths count from halfway up the ridge.", "r²SCAN+rVV10": -0.763, "r²SCAN": -0.667, "PBEsol": -0.741, "LDA": -0.947, "one-shot HSE06": -0.617}, {"member": "2 Y for Hf and 1 O vacancy", "note": "Its record lists doubts. With the dopants in the second layer, the O vacancy has ended at or partly at the top face, so the values there include its own segregation. With the dopants in the middle, the bonds of a face's layer change by 0.35 Å, though the film passes our mark, so the values that count from it include that rearrangement. Both faces are grooved, as each outer plane has only half of its cations, in ridges. The layers here are equal groups of cations in order of height, so the top one is the ridge and half of the plane under it, and the second has the rest of that plane and half of the next. The middle has that one's other half, so a dopant there can lie as near a face as one in the second layer. Depths count from halfway up the ridge.", "r²SCAN+rVV10": -0.255, "r²SCAN": -0.187, "PBEsol": -0.182, "LDA": -0.255, "one-shot HSE06": -0.112}, {"member": "1 Ge for Hf", "note": "Its record lists doubts. Both faces are grooved, as each outer plane has only half of its cations, in ridges. The layers here are equal groups of cations in order of height, so the top one is the ridge and half of the plane under it, and the second has the rest of that plane and half of the next. The middle has that one's other half, so a dopant there can lie as near a face as one in the second layer. Depths count from halfway up the ridge.", "r²SCAN+rVV10": -0.945, "r²SCAN": -0.949, "PBEsol": -0.807, "LDA": -0.784, "one-shot HSE06": -0.884}, {"member": "1 Si for Hf", "note": "Its record lists doubts. Both faces are grooved, as each outer plane has only half of its cations, in ridges. The layers here are equal groups of cations in order of height, so the top one is the ridge and half of the plane under it, and the second has the rest of that plane and half of the next. The middle has that one's other half, so a dopant there can lie as near a face as one in the second layer. Depths count from halfway up the ridge.", "r²SCAN+rVV10": -0.978, "r²SCAN": -0.963, "PBEsol": -0.761, "LDA": -0.799, "one-shot HSE06": -0.869}, {"member": "1 Ti for Hf", "note": "Its record lists doubts. Both faces are grooved, as each outer plane has only half of its cations, in ridges. The layers here are equal groups of cations in order of height, so the top one is the ridge and half of the plane under it, and the second has the rest of that plane and half of the next. The middle has that one's other half, so a dopant there can lie as near a face as one in the second layer. Depths count from halfway up the ridge.", "r²SCAN+rVV10": -0.792, "r²SCAN": -0.753, "PBEsol": -0.719, "LDA": -0.788, "one-shot HSE06": -0.643}], "agreement": {"margin": 0.03, "all methods": {"on_each_member's_sign": {"agree": 9, "disagree": 0}, "on_each_pair's_order": {"agree": 30, "disagree": 4, "too_close_to_tell": 2}}, "r²SCAN against r²SCAN+rVV10": {"on_each_member's_sign": {"agree": 9, "disagree": 0}, "on_each_pair's_order": {"agree": 34, "disagree": 0, "too_close_to_tell": 2}, "mean_difference": 0.0417, "mean_absolute_difference_as_percent_of_the_mean_size": 5.5, "mean_absolute_difference_in_changes_between_members_as_percent_of_their_mean_size": 8.2}, "PBEsol against r²SCAN+rVV10": {"on_each_member's_sign": {"agree": 9, "disagree": 0}, "on_each_pair's_order": {"agree": 33, "disagree": 1, "too_close_to_tell": 2}, "mean_difference": 0.101, "mean_absolute_difference_as_percent_of_the_mean_size": 12.0, "mean_absolute_difference_in_changes_between_members_as_percent_of_their_mean_size": 13.8}, "LDA against r²SCAN+rVV10": {"on_each_member's_sign": {"agree": 9, "disagree": 0}, "on_each_pair's_order": {"agree": 30, "disagree": 2, "too_close_to_tell": 4}, "mean_difference": 0.0417, "mean_absolute_difference_as_percent_of_the_mean_size": 9.8, "mean_absolute_difference_in_changes_between_members_as_percent_of_their_mean_size": 22.5}, "one-shot HSE06 against r²SCAN+rVV10": {"on_each_member's_sign": {"agree": 9, "disagree": 0}, "on_each_pair's_order": {"agree": 34, "disagree": 0, "too_close_to_tell": 2}, "mean_difference": 0.113, "mean_absolute_difference_as_percent_of_the_mean_size": 13.3, "mean_absolute_difference_in_changes_between_members_as_percent_of_their_mean_size": 8.1}}}, {"quantity": "the change in the top's vacuum level over the bottom's, with the dopants in the top layer, in eV", "methods_and_checks": ["Single points, in VASP unless another code is named, on r²SCAN+rVV10 structures that the learned potential PET-MAD searched, at 0 K with static nuclei. One-shot HSE06 is HSE06's energy and levels on r²SCAN+rVV10's orbitals, without self-consistency. Each member is in the lowest form that was found to keep its phase and its dopants' depth, and their sites in those needn't be alike. It hasn't been checked against measurements. A search with twice the effort, from another seed, found a lower form, by over 0.05 eV a cell, in 3 of 35 of the dopants' depths that keep their phase. The largest gain was 1.05 eV a cell, or 70% of their mean solution energy. A doped film often has several nearly tied forms, and which is lowest can change the vacuum's step by 1 eV, or as much as its whole size."], "members": [{"member": "2 N for O and 1 O vacancy", "note": "Its record lists doubts. With the dopants in the second layer, the O vacancy has ended at or partly at the top face, so the values there include its own segregation. With the dopants in the middle, the bonds of a face's layer change by 0.45 Å, though the film passes our mark, so the values that count from it include that rearrangement. Both faces are grooved, as each outer plane has only half of its cations, in ridges. The layers here are equal groups of cations in order of height, so the top one is the ridge and half of the plane under it, and the second has the rest of that plane and half of the next. The middle has that one's other half, so a dopant there can lie as near a face as one in the second layer. Depths count from halfway up the ridge.", "r²SCAN+rVV10": -1.05, "r²SCAN": -1.06, "PBEsol": -0.97, "LDA": -0.97}, {"member": "1 Sr for Hf and 1 O vacancy", "note": "Its record lists doubts. With the dopants in the second layer, the O vacancy has ended at or partly at the top face, so the values there include its own segregation. Both faces are grooved, as each outer plane has only half of its cations, in ridges. The layers here are equal groups of cations in order of height, so the top one is the ridge and half of the plane under it, and the second has the rest of that plane and half of the next. The middle has that one's other half, so a dopant there can lie as near a face as one in the second layer. Depths count from halfway up the ridge.", "r²SCAN+rVV10": -1.53, "r²SCAN": -1.53, "PBEsol": -1.46, "LDA": -1.47}, {"member": "1 La for Hf and 1 interstitial H", "note": "Its record lists doubts. With the dopants in the second layer, the H has ended at the top face, so the values there include its own segregation. Both faces are grooved, as each outer plane has only half of its cations, in ridges. The layers here are equal groups of cations in order of height, so the top one is the ridge and half of the plane under it, and the second has the rest of that plane and half of the next. The middle has that one's other half, so a dopant there can lie as near a face as one in the second layer. Depths count from halfway up the ridge.", "r²SCAN+rVV10": -1.35, "r²SCAN": -1.35, "PBEsol": -1.27, "LDA": -1.28}, {"member": "2 Gd for Hf and 1 O vacancy", "note": "Its record lists doubts. With the dopants in the middle, a lower form only narrowly fails our mark for keeping the phase, so no value here counts from there. With the dopants in the second layer, a film of the same atoms with flat faces lies 0.32 eV a cell lower in r²SCAN+rVV10, so the values there hold only while the faces stay grooved. With the dopants in the second layer, the O vacancy has ended at or partly at the top face, so the values there include its own segregation. Both faces are grooved, as each outer plane has only half of its cations, in ridges. The layers here are equal groups of cations in order of height, so the top one is the ridge and half of the plane under it, and the second has the rest of that plane and half of the next. The middle has that one's other half, so a dopant there can lie as near a face as one in the second layer. Depths count from halfway up the ridge.", "r²SCAN+rVV10": -1.74, "r²SCAN": -1.74, "PBEsol": -1.62, "LDA": -1.63}, {"member": "2 La for Hf and 1 O vacancy", "note": "Its record lists doubts. With the dopants in the top layer, a film of the same atoms with flat faces lies 0.54 eV a cell lower in r²SCAN+rVV10, so the values there hold only while the faces stay grooved. With the dopants in the second layer, a film of the same atoms with flat faces lies 0.6 eV a cell lower in r²SCAN+rVV10, so the values there hold only while the faces stay grooved. Both faces are grooved, as each outer plane has only half of its cations, in ridges. The layers here are equal groups of cations in order of height, so the top one is the ridge and half of the plane under it, and the second has the rest of that plane and half of the next. The middle has that one's other half, so a dopant there can lie as near a face as one in the second layer. Depths count from halfway up the ridge.", "r²SCAN+rVV10": -2.28, "r²SCAN": -2.29, "PBEsol": -2.14, "LDA": -2.15}, {"member": "2 Y for Hf and 1 O vacancy", "note": "Its record lists doubts. With the dopants in the second layer, the O vacancy has ended at or partly at the top face, so the values there include its own segregation. With the dopants in the middle, the bonds of a face's layer change by 0.35 Å, though the film passes our mark, so the values that count from it include that rearrangement. Both faces are grooved, as each outer plane has only half of its cations, in ridges. The layers here are equal groups of cations in order of height, so the top one is the ridge and half of the plane under it, and the second has the rest of that plane and half of the next. The middle has that one's other half, so a dopant there can lie as near a face as one in the second layer. Depths count from halfway up the ridge.", "r²SCAN+rVV10": -1.72, "r²SCAN": -1.72, "PBEsol": -1.61, "LDA": -1.61}, {"member": "1 Ge for Hf", "note": "Its record lists doubts. Both faces are grooved, as each outer plane has only half of its cations, in ridges. The layers here are equal groups of cations in order of height, so the top one is the ridge and half of the plane under it, and the second has the rest of that plane and half of the next. The middle has that one's other half, so a dopant there can lie as near a face as one in the second layer. Depths count from halfway up the ridge.", "r²SCAN+rVV10": -1.22, "r²SCAN": -1.23, "PBEsol": -1.13, "LDA": -1.13}, {"member": "1 Si for Hf", "note": "Its record lists doubts. Both faces are grooved, as each outer plane has only half of its cations, in ridges. The layers here are equal groups of cations in order of height, so the top one is the ridge and half of the plane under it, and the second has the rest of that plane and half of the next. The middle has that one's other half, so a dopant there can lie as near a face as one in the second layer. Depths count from halfway up the ridge.", "r²SCAN+rVV10": -1.36, "r²SCAN": -1.37, "PBEsol": -1.26, "LDA": -1.27}, {"member": "1 Ti for Hf", "note": "Its record lists doubts. Both faces are grooved, as each outer plane has only half of its cations, in ridges. The layers here are equal groups of cations in order of height, so the top one is the ridge and half of the plane under it, and the second has the rest of that plane and half of the next. The middle has that one's other half, so a dopant there can lie as near a face as one in the second layer. Depths count from halfway up the ridge.", "r²SCAN+rVV10": -1.36, "r²SCAN": -1.36, "PBEsol": -1.25, "LDA": -1.25}], "agreement": {"margin": 0.05, "all methods": {"on_each_member's_sign": {"agree": 9, "disagree": 0}, "on_each_pair's_order": {"agree": 32, "disagree": 0, "too_close_to_tell": 4}}, "r²SCAN against r²SCAN+rVV10": {"on_each_member's_sign": {"agree": 9, "disagree": 0}, "on_each_pair's_order": {"agree": 32, "disagree": 0, "too_close_to_tell": 4}, "mean_difference": -0.00444, "mean_absolute_difference_as_percent_of_the_mean_size": 0.3, "mean_absolute_difference_in_changes_between_members_as_percent_of_their_mean_size": 1.4}, "PBEsol against r²SCAN+rVV10": {"on_each_member's_sign": {"agree": 9, "disagree": 0}, "on_each_pair's_order": {"agree": 32, "disagree": 0, "too_close_to_tell": 4}, "mean_difference": 0.1, "mean_absolute_difference_as_percent_of_the_mean_size": 6.6, "mean_absolute_difference_in_changes_between_members_as_percent_of_their_mean_size": 6.5}, "LDA against r²SCAN+rVV10": {"on_each_member's_sign": {"agree": 9, "disagree": 0}, "on_each_pair's_order": {"agree": 32, "disagree": 0, "too_close_to_tell": 4}, "mean_difference": 0.0944, "mean_absolute_difference_as_percent_of_the_mean_size": 6.2, "mean_absolute_difference_in_changes_between_members_as_percent_of_their_mean_size": 6.5}}}, {"quantity": "the solution energy in the middle, against the dopants' and the host's own compounds, in eV for each atom of the first-named dopant", "methods_and_checks": ["Single points, in VASP unless another code is named, on r²SCAN+rVV10 structures that the learned potential PET-MAD searched, at 0 K with static nuclei. One-shot HSE06 is HSE06's energy and levels on r²SCAN+rVV10's orbitals, without self-consistency. Each member is in the lowest form that was found to keep its phase and its dopants' depth, and their sites in those needn't be alike. r²SCAN+rVV10's segregation energies, against 4 estimated from annealed surfaces (Y in ZrO2 and Al2O3, Ca in MgO and Mg in Al2O3): 143% off on average (our mark is 50%), and 3 are too large in size; 4 of 4 have the right sign. This missed our marks. Their trends across dopants, and the solution energies, are unchecked. A search with twice the effort, from another seed, found a lower form, by over 0.05 eV a cell, in 3 of 35 of the dopants' depths that keep their phase. The largest gain was 1.05 eV a cell, or 70% of their mean solution energy."], "members": [{"member": "1 Sr for Hf and 1 O vacancy", "note": "Its record lists doubts. With the dopants in the second layer, the O vacancy has ended at or partly at the top face, so the values there include its own segregation. Both faces are grooved, as each outer plane has only half of its cations, in ridges. The layers here are equal groups of cations in order of height, so the top one is the ridge and half of the plane under it, and the second has the rest of that plane and half of the next. The middle has that one's other half, so a dopant there can lie as near a face as one in the second layer. Depths count from halfway up the ridge.", "r²SCAN+rVV10": 0.488, "r²SCAN": 0.416, "PBEsol": 0.315, "LDA": 0.283, "one-shot HSE06": 0.321}, {"member": "2 Gd for Hf and 1 O vacancy", "note": "Its record lists doubts. With the dopants in the middle, a lower form only narrowly fails our mark for keeping the phase, so no value here counts from there. With the dopants in the second layer, a film of the same atoms with flat faces lies 0.32 eV a cell lower in r²SCAN+rVV10, so the values there hold only while the faces stay grooved. With the dopants in the second layer, the O vacancy has ended at or partly at the top face, so the values there include its own segregation. Both faces are grooved, as each outer plane has only half of its cations, in ridges. The layers here are equal groups of cations in order of height, so the top one is the ridge and half of the plane under it, and the second has the rest of that plane and half of the next. The middle has that one's other half, so a dopant there can lie as near a face as one in the second layer. Depths count from halfway up the ridge."}, {"member": "2 La for Hf and 1 O vacancy", "note": "Its record lists doubts. With the dopants in the top layer, a film of the same atoms with flat faces lies 0.54 eV a cell lower in r²SCAN+rVV10, so the values there hold only while the faces stay grooved. With the dopants in the second layer, a film of the same atoms with flat faces lies 0.6 eV a cell lower in r²SCAN+rVV10, so the values there hold only while the faces stay grooved. Both faces are grooved, as each outer plane has only half of its cations, in ridges. The layers here are equal groups of cations in order of height, so the top one is the ridge and half of the plane under it, and the second has the rest of that plane and half of the next. The middle has that one's other half, so a dopant there can lie as near a face as one in the second layer. Depths count from halfway up the ridge.", "r²SCAN+rVV10": 0.572, "r²SCAN": 0.539, "PBEsol": 0.424, "LDA": 0.37, "one-shot HSE06": 0.446}, {"member": "2 Y for Hf and 1 O vacancy", "note": "Its record lists doubts. With the dopants in the second layer, the O vacancy has ended at or partly at the top face, so the values there include its own segregation. With the dopants in the middle, the bonds of a face's layer change by 0.35 Å, though the film passes our mark, so the values that count from it include that rearrangement. Both faces are grooved, as each outer plane has only half of its cations, in ridges. The layers here are equal groups of cations in order of height, so the top one is the ridge and half of the plane under it, and the second has the rest of that plane and half of the next. The middle has that one's other half, so a dopant there can lie as near a face as one in the second layer. Depths count from halfway up the ridge.", "r²SCAN+rVV10": 0.307, "r²SCAN": 0.296, "PBEsol": 0.233, "LDA": 0.154, "one-shot HSE06": 0.239}, {"member": "1 Ge for Hf", "note": "Its record lists doubts. Both faces are grooved, as each outer plane has only half of its cations, in ridges. The layers here are equal groups of cations in order of height, so the top one is the ridge and half of the plane under it, and the second has the rest of that plane and half of the next. The middle has that one's other half, so a dopant there can lie as near a face as one in the second layer. Depths count from halfway up the ridge.", "r²SCAN+rVV10": 1.43, "r²SCAN": 1.387, "PBEsol": 1.242, "LDA": 1.379, "one-shot HSE06": 1.433}, {"member": "1 Si for Hf", "note": "Its record lists doubts. Both faces are grooved, as each outer plane has only half of its cations, in ridges. The layers here are equal groups of cations in order of height, so the top one is the ridge and half of the plane under it, and the second has the rest of that plane and half of the next. The middle has that one's other half, so a dopant there can lie as near a face as one in the second layer. Depths count from halfway up the ridge.", "r²SCAN+rVV10": 2.111, "r²SCAN": 2.149, "PBEsol": 1.951, "LDA": 1.992, "one-shot HSE06": 2.22}, {"member": "1 Ti for Hf", "note": "Its record lists doubts. Both faces are grooved, as each outer plane has only half of its cations, in ridges. The layers here are equal groups of cations in order of height, so the top one is the ridge and half of the plane under it, and the second has the rest of that plane and half of the next. The middle has that one's other half, so a dopant there can lie as near a face as one in the second layer. Depths count from halfway up the ridge.", "r²SCAN+rVV10": 0.378, "r²SCAN": 0.374, "PBEsol": 0.328, "LDA": 0.392, "one-shot HSE06": 0.443}], "agreement": {"margin": 0.03, "all methods": {"on_each_member's_sign": {"agree": 6, "disagree": 0}, "on_each_pair's_order": {"agree": 13, "disagree": 1, "too_close_to_tell": 1}}, "r²SCAN against r²SCAN+rVV10": {"on_each_member's_sign": {"agree": 6, "disagree": 0}, "on_each_pair's_order": {"agree": 15, "disagree": 0}, "mean_difference": -0.0208, "mean_absolute_difference_as_percent_of_the_mean_size": 3.8, "mean_absolute_difference_in_changes_between_members_as_percent_of_their_mean_size": 5.6}, "PBEsol against r²SCAN+rVV10": {"on_each_member's_sign": {"agree": 6, "disagree": 0}, "on_each_pair's_order": {"agree": 14, "disagree": 0, "too_close_to_tell": 1}, "mean_difference": -0.132, "mean_absolute_difference_as_percent_of_the_mean_size": 15.0, "mean_absolute_difference_in_changes_between_members_as_percent_of_their_mean_size": 8.1}, "LDA against r²SCAN+rVV10": {"on_each_member's_sign": {"agree": 6, "disagree": 0}, "on_each_pair's_order": {"agree": 13, "disagree": 1, "too_close_to_tell": 1}, "mean_difference": -0.119, "mean_absolute_difference_as_percent_of_the_mean_size": 14.1, "mean_absolute_difference_in_changes_between_members_as_percent_of_their_mean_size": 12.9}, "one-shot HSE06 against r²SCAN+rVV10": {"on_each_member's_sign": {"agree": 6, "disagree": 0}, "on_each_pair's_order": {"agree": 13, "disagree": 1, "too_close_to_tell": 1}, "mean_difference": -0.0307, "mean_absolute_difference_as_percent_of_the_mean_size": 10.2, "mean_absolute_difference_in_changes_between_members_as_percent_of_their_mean_size": 16.5}}}, {"quantity": "the solution energy in the top layer, against the dopants' and the host's own compounds, in eV for each atom of the first-named dopant", "methods_and_checks": ["Single points, in VASP unless another code is named, on r²SCAN+rVV10 structures that the learned potential PET-MAD searched, at 0 K with static nuclei. One-shot HSE06 is HSE06's energy and levels on r²SCAN+rVV10's orbitals, without self-consistency. Each member is in the lowest form that was found to keep its phase and its dopants' depth, and their sites in those needn't be alike. r²SCAN+rVV10's segregation energies, against 4 estimated from annealed surfaces (Y in ZrO2 and Al2O3, Ca in MgO and Mg in Al2O3): 143% off on average (our mark is 50%), and 3 are too large in size; 4 of 4 have the right sign. This missed our marks. Their trends across dopants, and the solution energies, are unchecked. A search with twice the effort, from another seed, found a lower form, by over 0.05 eV a cell, in 3 of 35 of the dopants' depths that keep their phase. The largest gain was 1.05 eV a cell, or 70% of their mean solution energy."], "members": [{"member": "1 Sr for Hf and 1 O vacancy", "note": "Its record lists doubts. With the dopants in the second layer, the O vacancy has ended at or partly at the top face, so the values there include its own segregation. Both faces are grooved, as each outer plane has only half of its cations, in ridges. The layers here are equal groups of cations in order of height, so the top one is the ridge and half of the plane under it, and the second has the rest of that plane and half of the next. The middle has that one's other half, so a dopant there can lie as near a face as one in the second layer. Depths count from halfway up the ridge.", "r²SCAN+rVV10": -1.653, "r²SCAN": -1.626, "PBEsol": -1.513, "LDA": -1.555, "one-shot HSE06": -1.644}, {"member": "2 Gd for Hf and 1 O vacancy", "note": "Its record lists doubts. With the dopants in the middle, a lower form only narrowly fails our mark for keeping the phase, so no value here counts from there. With the dopants in the second layer, a film of the same atoms with flat faces lies 0.32 eV a cell lower in r²SCAN+rVV10, so the values there hold only while the faces stay grooved. With the dopants in the second layer, the O vacancy has ended at or partly at the top face, so the values there include its own segregation. Both faces are grooved, as each outer plane has only half of its cations, in ridges. The layers here are equal groups of cations in order of height, so the top one is the ridge and half of the plane under it, and the second has the rest of that plane and half of the next. The middle has that one's other half, so a dopant there can lie as near a face as one in the second layer. Depths count from halfway up the ridge.", "r²SCAN+rVV10": -0.309, "r²SCAN": -0.252, "PBEsol": -0.289, "LDA": -0.411, "one-shot HSE06": -0.282}, {"member": "2 La for Hf and 1 O vacancy", "note": "Its record lists doubts. With the dopants in the top layer, a film of the same atoms with flat faces lies 0.54 eV a cell lower in r²SCAN+rVV10, so the values there hold only while the faces stay grooved. With the dopants in the second layer, a film of the same atoms with flat faces lies 0.6 eV a cell lower in r²SCAN+rVV10, so the values there hold only while the faces stay grooved. Both faces are grooved, as each outer plane has only half of its cations, in ridges. The layers here are equal groups of cations in order of height, so the top one is the ridge and half of the plane under it, and the second has the rest of that plane and half of the next. The middle has that one's other half, so a dopant there can lie as near a face as one in the second layer. Depths count from halfway up the ridge.", "r²SCAN+rVV10": -0.544, "r²SCAN": -0.503, "PBEsol": -0.525, "LDA": -0.653, "one-shot HSE06": -0.518}, {"member": "2 Y for Hf and 1 O vacancy", "note": "Its record lists doubts. With the dopants in the second layer, the O vacancy has ended at or partly at the top face, so the values there include its own segregation. With the dopants in the middle, the bonds of a face's layer change by 0.35 Å, though the film passes our mark, so the values that count from it include that rearrangement. Both faces are grooved, as each outer plane has only half of its cations, in ridges. The layers here are equal groups of cations in order of height, so the top one is the ridge and half of the plane under it, and the second has the rest of that plane and half of the next. The middle has that one's other half, so a dopant there can lie as near a face as one in the second layer. Depths count from halfway up the ridge.", "r²SCAN+rVV10": -0.273, "r²SCAN": -0.218, "PBEsol": -0.255, "LDA": -0.367, "one-shot HSE06": -0.231}, {"member": "1 Ge for Hf", "note": "Its record lists doubts. Both faces are grooved, as each outer plane has only half of its cations, in ridges. The layers here are equal groups of cations in order of height, so the top one is the ridge and half of the plane under it, and the second has the rest of that plane and half of the next. The middle has that one's other half, so a dopant there can lie as near a face as one in the second layer. Depths count from halfway up the ridge.", "r²SCAN+rVV10": -0.639, "r²SCAN": -0.579, "PBEsol": -0.535, "LDA": -0.571, "one-shot HSE06": -0.51}, {"member": "1 Si for Hf", "note": "Its record lists doubts. Both faces are grooved, as each outer plane has only half of its cations, in ridges. The layers here are equal groups of cations in order of height, so the top one is the ridge and half of the plane under it, and the second has the rest of that plane and half of the next. The middle has that one's other half, so a dopant there can lie as near a face as one in the second layer. Depths count from halfway up the ridge.", "r²SCAN+rVV10": -0.412, "r²SCAN": -0.179, "PBEsol": -0.311, "LDA": -0.586, "one-shot HSE06": 0.009}, {"member": "1 Ti for Hf", "note": "Its record lists doubts. Both faces are grooved, as each outer plane has only half of its cations, in ridges. The layers here are equal groups of cations in order of height, so the top one is the ridge and half of the plane under it, and the second has the rest of that plane and half of the next. The middle has that one's other half, so a dopant there can lie as near a face as one in the second layer. Depths count from halfway up the ridge.", "r²SCAN+rVV10": -0.739, "r²SCAN": -0.66, "PBEsol": -0.614, "LDA": -0.681, "one-shot HSE06": -0.593}], "agreement": {"margin": 0.03, "all methods": {"on_each_member's_sign": {"agree": 6, "disagree": 0, "too_close_to_tell": 1}, "on_each_pair's_order": {"agree": 16, "disagree": 3, "too_close_to_tell": 2}}, "r²SCAN against r²SCAN+rVV10": {"on_each_member's_sign": {"agree": 7, "disagree": 0}, "on_each_pair's_order": {"agree": 19, "disagree": 2}, "mean_difference": 0.0789, "mean_absolute_difference_as_percent_of_the_mean_size": 12.1, "mean_absolute_difference_in_changes_between_members_as_percent_of_their_mean_size": 13.4}, "PBEsol against r²SCAN+rVV10": {"on_each_member's_sign": {"agree": 7, "disagree": 0}, "on_each_pair's_order": {"agree": 19, "disagree": 0, "too_close_to_tell": 2}, "mean_difference": 0.0753, "mean_absolute_difference_as_percent_of_the_mean_size": 11.5, "mean_absolute_difference_in_changes_between_members_as_percent_of_their_mean_size": 12.7}, "LDA against r²SCAN+rVV10": {"on_each_member's_sign": {"agree": 7, "disagree": 0}, "on_each_pair's_order": {"agree": 18, "disagree": 1, "too_close_to_tell": 2}, "mean_difference": -0.0364, "mean_absolute_difference_as_percent_of_the_mean_size": 15.4, "mean_absolute_difference_in_changes_between_members_as_percent_of_their_mean_size": 25.4}, "one-shot HSE06 against r²SCAN+rVV10": {"on_each_member's_sign": {"agree": 6, "disagree": 0, "too_close_to_tell": 1}, "on_each_pair's_order": {"agree": 18, "disagree": 2, "too_close_to_tell": 1}, "mean_difference": 0.114, "mean_absolute_difference_as_percent_of_the_mean_size": 17.5, "mean_absolute_difference_in_changes_between_members_as_percent_of_their_mean_size": 30.2}}}]}